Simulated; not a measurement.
{"formula": "Cu3VTe4", "space_group": "P-43m", "property": "point defect", "of": {"defect": "Mg on Cu's site"}, "method": {"name": "HSE06 supercell at one k-point, with the atoms held where r²SCAN+rVV10 left them after a search in PBEsol, and corrected for its size", "program": "VASP 6.6.1, with our DFT code for the band gap and the permittivities, and pydefect 0.10.1 for the correction", "known_error": "Twenty donors' levels were 0.13 eV from measured ones on average, but the eight deeper than 0.1 eV were 0.3 off and the worst 1.2."}, "notes": ["Charges from +1 to −1 were calculated, in a supercell of 48 atoms whose images lie 10.1 Å apart. There, at one mean-value k-point, away from Γ, VASP relaxed eleven defect structures with PBEsol, and then, with r²SCAN+rVV10, the best at each charge that the defect held. A relaxation stops, often at its first step in the second functional, once it is predicted to gain under 4 meV more in the first or 8 meV in the second, and that gain is counted. One that runs out of steps may have up to 50 meV left. The size correction (after Kumagai and Oba) uses a static permittivity of 11.4.", "The remaining notes are on the crystal's structure and ground state.", "r²SCAN+rVV10 puts Cu's and Ag's filled d levels too high, so such a compound's gap is typically 0.6 to 1.1 eV too narrow, and can close."], "caution": "Some of these results are doubtful; see the notes after them.", "structure": {"cell": {"a": 5.846}, "sites": [["Cu", "3c", 0, 0.5, 0.5], ["V", "1b", 0.5, 0.5, 0.5], ["Te", "4e", 0.2467, 0.2467, 0.2467]], "relaxed_in": "r²SCAN+rVV10", "starting_structure": "a calculated one from the Materials Project"}, "values": {"stable_charges": null, "transition_levels": null}, "ground_state": {"method": "r²SCAN+rVV10", "program": "our DFT code", "energy_above_hull_meV_per_atom": 0, "magnetic_order": "none"}, "notes_on_the_results": {"notes": ["VASP then ran HSE06 on four of the defect's structures and on the perfect cell, with the atoms held. Those are the states that were stable in r²SCAN or might become so, and the hybrid hasn't tested any other charge. The valence-band top is the perfect cell's highest level, moved by r²SCAN's step from its k-point to the true top, and the gap of 1.1 eV is HSE06's by our DFT code. These values leave out spin–orbit coupling, which narrows the ground state's gap by 0.09 eV.", "Its levels in HSE06 aren't settled, since not every run finished soundly.", "Counting from the valence-band top, the study from r²SCAN+rVV10's energies, in the same gap, has (+1/0) at 0.42 eV.", "These further numbers aren't settled. By HSE06's own states, at +1 and 0, (+1/0) lies 0.02 eV above the valence-band top."]}, "run_times": {"this_property": ["Our DFT code, r²SCAN single point, 2 runs (8 atoms): 5 s (54 k-points) and 9 s (256 k-points) on 4 vCPUs (Intel Xeon).", "Our DFT code, r²SCAN single point with band energies (8 atoms, 108 k-points, bands at 51 k-points): 8 s on 16 vCPUs (Intel Xeon).", "Our DFT code, r²SCAN single point with band energies, 2 runs (8 atoms): 7 s (108 k-points, bands at 44 k-points) and 7 s (5×5×5 k-mesh, bands at 4 k-points) on 4 vCPUs.", "Our DFT code, HSE06 single point with band energies (8 atoms, 5×5×5 k-mesh, bands at 4 k-points): 96 s on 16 vCPUs (AMD EPYC).", "Our DFT code, HSE06 single point (8 atoms, 5×5×5 k-mesh): 23 s on 16 vCPUs (AMD EPYC).", "Our DFT code, r²SCAN DFPT Γ-point phonons, permittivity and Born charges with their ground state (8 atoms, 108 k-points, further k-points of its own for the field's response): 1.8 min on 4 vCPUs (Intel Xeon 6975P-C).", "pydefect, finite-size charge corrections, 15 runs: 2 to 3 s each on 4 vCPUs, summing to 33 s.", "Its runs, timed or not, include those on the perfect crystal, and the semilocal search for the defect's structures."]}}